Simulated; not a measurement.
{"formula": "KHgBC3N3Cl", "space_group": "P2_1/c", "property": "relaxed structure and formation energy", "method": {"name": "r²SCAN", "program": "dft", "known_error": "On compounds other than oxides and halides in our tests, it missed measured formation enthalpies by 0.06 eV per atom and volumes by 1.6% on average. Its competing phases and elements may have used any of our builds. Put on one zero, their energies agreed within 0.13 meV per atom in nine of ten, but about one magnetic run in fifty ended in another state."}, "notes": ["A learned potential took the relaxation's first steps, and DFT finished it. No distortion of lower symmetry was looked for, except any that an order of spins or orbitals brings, so the crystal may be unstable against one.", "The values with spin–orbit coupling rest on a further run, with no atom moved. All the others leave it out.", "The hull is built from a list of measured and predicted phases of these elements, in the same method. Most of those were relaxed by a learned potential and then loosely by DFT, which in a few left the potential's cell as it was.", "A label such as C1 counts that element's sites, in the structure's order.", "Our list of phases has no other structure of this formula, so none was compared.", "The gap in r²SCAN is typically 20 to 30% too narrow, by our tests."], "values": {"formation_energy_eV_per_atom": -0.237, "energy_above_hull_meV_per_atom": 489, "cohesive_energy_eV_per_atom": 4.84, "band_gap_eV": 4.21, "gap_is_direct": true, "least_direct_gap_eV": 4.21, "density_g_per_cm3": 3.07, "volume_Å3_per_atom": 19.7, "magnetic_order": "none", "formation_energy_with_spin_orbit_eV_per_atom": -0.238, "band_gap_with_spin_orbit_eV": 4.23, "least_direct_gap_with_spin_orbit_eV": 4.23, "dimensions_of_bonding": 3, "is_polar": false, "nearest_neighbours_Å": {"C–N": 1.16, "B–C": 1.56, "Hg–B": 2.19, "Hg–Cl": 2.39, "K–N": 2.89}, "neighbours": {"K": "6 N at 2.89 to 3.04 Å and 2 Cl at 3.32 and 3.40 Å", "Hg": "1 B at 2.19 Å and 1 Cl at 2.39 Å (B–Hg–Cl 174°)", "B": "3 C at 1.56 Å and 1 Hg at 2.19 Å", "C1, C2 and C3": "1 N at 1.16 Å and 1 B at 1.56 Å (N–C–B 177 to 179°)", "N1, N2 and N3": "1 C at 1.16 Å and 2 K at 2.89 to 3.04 Å", "Cl": "1 Hg at 2.39 Å and 2 K at 3.32 and 3.40 Å"}, "shortest_distances_of_other_pairs_Å": {"K–C": 3.64}, "lowest_mixture_of_other_formulas": [{"formula": "C", "share_of_atoms": 0.3}, {"formula": "N2", "space_group": "Pa-3", "share_of_atoms": 0.2, "formation_energy_eV_per_atom": -0.016, "structure_is_from": "the Materials Project"}, {"formula": "BN", "space_group": "P6_3/mmc", "share_of_atoms": 0.2, "formation_energy_eV_per_atom": -1.379, "structure_is_from": "the Materials Project"}, {"formula": "KCl", "space_group": "Fm-3m", "share_of_atoms": 0.2, "formation_energy_eV_per_atom": -2.238, "structure_is_from": "the Materials Project"}, {"formula": "Hg", "share_of_atoms": 0.1}], "energy_above_that_mixture_meV_per_atom": 489}, "structure": {"cell": {"a": 7.794, "b": 8.138, "c": 14.232, "beta": 119.21}, "sites": [["K", "4e", 0.0283, 0.0138, 0.3158], ["Hg", "4e", 0.3299, 0.1779, 0.0956], ["B", "4e", 0.3413, 0.5903, 0.5941], ["C", "4e", 0.1805, 0.6368, 0.4773], ["C", "4e", 0.2789, 0.6522, 0.6768], ["C", "4e", 0.4489, 0.1492, 0.8789], ["N", "4e", 0.0552, 0.6662, 0.3914], ["N", "4e", 0.2281, 0.6971, 0.7364], ["N", "4e", 0.2937, 0.1917, 0.8603], ["Cl", "4e", 0.2832, 0.0312, 0.5823]], "relaxed_in": "r²SCAN", "before_relaxation": {"source": "a calculated one from the Materials Cloud three-dimensional crystals database, as copied in the data set Massive Atomic Diversity", "space_group": "P2_1/c", "cell": {"a": 7.785, "b": 8.044, "c": 14.234, "beta": 119.2}, "sites": [["K", "4e", 0.028, 0.0154, 0.3137], ["Hg", "4e", 0.3258, 0.1791, 0.0929], ["B", "4e", 0.3406, 0.5904, 0.5934], ["C", "4e", 0.1791, 0.6385, 0.4775], ["C", "4e", 0.2811, 0.6522, 0.6772], ["C", "4e", 0.4496, 0.148, 0.8805], ["N", "4e", 0.0525, 0.6697, 0.3912], ["N", "4e", 0.231, 0.6972, 0.738], ["N", "4e", 0.293, 0.1904, 0.8623], ["Cl", "4e", 0.279, 0.0301, 0.5795]]}}, "notes_on_the_results": {"notes": ["The formation energy is relative to bcc K, solid Hg, α-rhombohedral B, graphite, N₂ molecules and Cl₂ molecules.", "No moments survive from a start with parallel spins.", "The band gap is direct, at Γ."]}, "run_times": {"relaxation_and_ground_state": ["The learned potential PET-MAD, first guess at the structure, which DFT may not use (40 atoms): 12 s on 4 vCPUs (AMD EPYC).", "r²SCAN single point, 2 runs (40 atoms): 28 s (60 k-points) and 34 s (12 k-points, spin-polarised) on 16 vCPUs (Intel Xeon).", "r²SCAN single point (40 atoms, 8 k-points): 42 s on 4 vCPUs (Intel Xeon).", "r²SCAN relaxation (40 atoms, 12 k-points, 5 steps): 26 s on 16 vCPUs (Intel Xeon).", "r²SCAN single point with band energies, 4 runs (40 atoms, 12 k-points): from 8 s (bands at 10 k-points) to 39 s (bands at 55 k-points) on 16 vCPUs, summing to 81 s.", "r²SCAN+SOC single point with band energies (40 atoms, 8 k-points, bands at 14 k-points): 36 s on 16 vCPUs (Intel Xeon).", "Together these used 58 vCPU-minutes."]}}